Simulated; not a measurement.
{"formula": "LaBiO3", "space_group": "Pnma", "property": "lattice thermal conductivity", "of": {"temperature_K": 600}, "method": {"name": "the phonons' Boltzmann equation with three-phonon, four-phonon and isotope scattering, and wave-like tunnelling between branches, on forces from r²SCAN", "program": "The DFT code, phono3py 4.13 and FourPhonon 1.3, with our own scripts for the force constants", "known_error": "In our test of r²SCAN near 300 K on 7 crystals with such strongly damped phonons, it was typically a factor of 1.4 from the measured value, and mostly too low."}, "notes": ["The crystal is taken as perfectly ordered, and any mixing of its elements on one kind of site, as in a solid solution, would usually lower the conductivity, and greatly if their masses differ widely.", "The conductivity is a mean over directions, for the perfect lattice as it is at 0 K, whether or not that survives to this temperature.", "The force constants were fitted to the forces in 70 randomly displaced supercells, with Born charges found by perturbation theory with r²SCAN.", "The strongest bonds set the cubic forces' share, which says little of a loosely held atom.", "The carriers' medians are weighted by the heat that each mode carries, and that of the free path needn't be the product of the other two. These medians follow whichever modes still carry the heat, so more scattering can raise them.", "Branches are counted from the lowest at each wavevector.", "The phonons' mesh has 315 wavevectors, and a listed mode's share of the heat is that of all its equivalent wavevectors together. The modes nearest Γ also stand for the longer waves that the mesh misses, so their shares, and those of the lowest frequencies, depend on the mesh.", "Tunnelling between branches is in the conductivity, and is left out of the shares of the heat and of the medians.", "An element's sites are numbered in the order in which the structure lists them.", "Wavevectors q are in the reciprocal axes of the conventional cell.", "The vibrations are calculated without spin–orbit coupling, which can shift them with such heavy atoms.", "The remaining notes are on the crystal's structure and ground state.", "With spin–orbit coupling a gap in r²SCAN is usually too narrow, so it needn't be nearer the real one than the gap without."], "caution": "Some of these results are doubtful; see the notes after them.", "values": {"conductivity_W_per_m_K": 1.9, "conductivity_by_axis_W_per_m_K": {"a": 1.8, "b": 2.0, "c": 1.9}, "isotopically_pure_conductivity_W_per_m_K": 1.9, "conductivity_in_100_nm_grains_W_per_m_K": 1.7, "conductivity_by_axis_within_one_100_nm_grain_W_per_m_K": {"a": 1.6, "b": 1.8, "c": 1.7}, "frequency_below_which_heat_is_carried_in_100_nm_grains_cm-1": {"50%": 60, "90%": 243}, "percent_of_heat_by_the_lowest_three_branches_in_100_nm_grains": 44, "lattice_thermal_diffusivity_mm2_per_s": 0.83, "isochoric_heat_capacity_MJ_per_m3_K": 2.32, "heat_carriers": {"median_free_path_nm": 4.8, "median_speed_km_per_s": 1.9, "median_lifetime_ps": 3.0, "percent_of_heat_capacity_that_carries_half_the_heat": 2.3}, "frequency_below_which_heat_is_carried_cm-1": {"50%": 50, "90%": 219}, "percent_of_heat_by_frequency_cm-1": {"0 to 50": 50, "50 to 100": 25, "100 to 150": 10, "150 to 200": 4, "200 to 250": 3, "250 to 300": 2, "300 to 350": 1, "350 to 400": 1, "over 400": 5}, "percent_of_heat_by_branch": {"1": 14, "2": 21, "3": 16, "4": 3, "5": 3, "6": 3, "7 to 60": 38}, "modes_that_carry_the_most_heat": [{"branch": 3, "at": "q = (0, 0, 1/9)", "equivalent_wavevectors": 2, "frequency_cm-1": 28, "speed_km_per_s": 4.5, "lifetime_ps": 19, "percent_of_heat": 3.2}, {"branch": 2, "at": "q = (0, 0, 1/9)", "equivalent_wavevectors": 2, "frequency_cm-1": 17, "speed_km_per_s": 2.6, "lifetime_ps": 46, "percent_of_heat": 2.6}, {"branch": 2, "at": "q = (0, 1/5, 0)", "equivalent_wavevectors": 2, "frequency_cm-1": 21, "speed_km_per_s": 2.7, "lifetime_ps": 32, "percent_of_heat": 2.6}, {"branch": 2, "at": "q = (1/7, 0, 1/9)", "equivalent_wavevectors": 4, "frequency_cm-1": 23, "speed_km_per_s": 2.4, "lifetime_ps": 23, "percent_of_heat": 2.3}, {"branch": 3, "at": "q = (1/7, 0, 0)", "equivalent_wavevectors": 2, "frequency_cm-1": 32, "speed_km_per_s": 4.2, "lifetime_ps": 12, "percent_of_heat": 2.2}, {"branch": 2, "at": "q = (1/7, 1/5, 1/9)", "equivalent_wavevectors": 8, "frequency_cm-1": 30, "speed_km_per_s": 2.3, "lifetime_ps": 11, "percent_of_heat": 1.8}, {"branch": 3, "at": "q = (1/7, 0, 1/9)", "equivalent_wavevectors": 4, "frequency_cm-1": 39, "speed_km_per_s": 3.6, "lifetime_ps": 7.9, "percent_of_heat": 1.8}, {"branch": 3, "at": "q = (0, 1/5, 0)", "equivalent_wavevectors": 2, "frequency_cm-1": 28, "speed_km_per_s": 3.2, "lifetime_ps": 16, "percent_of_heat": 1.8}], "heat_capacity_weighted_anharmonic_linewidth_percent_of_frequency": 6.2, "cubic_forces_at_classical_thermal_displacements_percent_of_harmonic": 26, "four_phonon_percent_of_heat_carrying_phonons_scattering": 14, "tunnelling_percent_of_conductivity": 28}, "structure": {"cell": {"a": 6.55, "b": 8.756, "c": 6}, "sites": [["La", "4a", 0, 0, 0], ["Bi", "4c", 0.0225, 0.25, 0.4868], ["O", "4c", 0.4345, 0.25, 0.6736], ["O", "8d", 0.1728, 0.5764, 0.6508]], "relaxed_in": "r²SCAN", "starting_structure": "a calculated one from the Alexandria database"}, "ground_state": {"method": "r²SCAN", "program": "dft", "energy_above_hull_meV_per_atom": 79, "magnetic_order": "none"}, "notes_on_the_results": {"notes": ["The conductivity would be 13% higher without four-phonon scattering, and unchanged in the relaxation-time approximation.", "Our own correction for the longest sound waves, which phono3py's mesh samples poorly, gives 8% of the conductivity.", "The grains' walls are taken to scatter every phonon. The conductivity in grains includes 0.53 W/(m K) of tunnelling, which was calculated again with the walls' scattering added to the modes' widths. The values by axis within one grain include tunnelling.", "Tunnelling isn't calculated again for the mean values without four-phonon scattering and with one isotope of each element, but is held at 0.53 W/(m K).", "By the fitted force constants, the lowest optical mode at Γ is 52 cm⁻¹, moving the atoms mostly along a, with 71% of its kinetic energy on Bi and 23% on La; and the lowest mode of the waves that double the cell, at q = (1/2, 0, 1/2), is 14 cm⁻¹, moving the atoms mostly along b, with 71% of its kinetic energy on Bi, 17% on La and 11% on O (11% on O2). Under 40 cm⁻¹ the fit can be off by tens of cm⁻¹, and can hide a weak instability. A mode can be low because its atoms are heavy, so these shares needn't show which atom is held most loosely.", "At 600 K its phonons are strongly damped. Heat then also shifts their frequencies, which is left out, and can change the value by a third or more.", "A separate calculation of its harmonic spectrum, by frozen waves, found no imaginary mode at its own wavevectors.", "The remaining notes are on the crystal's structure and ground state.", "Without spin–orbit coupling, a wide gap in r²SCAN of an oxide of Bi is typically within about 10% of the measured edge of absorption."]}, "run_times": {"this_property": ["Drawing of randomly displaced supercells: 2 s on 4 vCPUs (AMD EPYC).", "r²SCAN single point, 52 runs: from 11 s (100 atoms, 2 k-points) to 33 s (100 atoms, 6 k-points) on 16 vCPUs, summing to 17 min.", "r²SCAN single point, 22 runs: from 24 s (60 atoms, 4 k-points) to 53 s (80 atoms, 2 k-points) on 4 vCPUs (AMD EPYC), summing to 12 min.", "r²SCAN DFPT permittivity and Born charges with their ground state (20 atoms, 36 k-points, further k-points of its own for the field's response): 24 s on 16 vCPUs (AMD EPYC).", "phono3py and FourPhonon, phonon Boltzmann transport with three-phonon scattering and randomly sampled four-phonon processes, after a fit of force constants to given forces (20 atoms, 315 three-phonon q-points): 5.5 min on 16 vCPUs (AMD EPYC).", "Together these used 6.9 vCPU-hours."]}}